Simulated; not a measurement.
{"formula": "CaGeO3", "space_group": "P-1", "property": "point defect", "of": {"defect": "Sb on Ge's site", "site": ["Ge", "2i", 0.2251, 0.1063, 0.3184]}, "method": {"name": "DD-RSH-CAM supercell at one k-point, with the atoms relaxed from where r²SCAN left them after a search in PBEsol, and corrected for its size, with r²SCAN's changes of energy in a larger supercell of 150 atoms", "program": "VASP 6.6.1, with our DFT code for the band gap and the permittivities, and pydefect 0.10.1 for the correction", "known_error": "Seventeen donors' levels were 0.19 eV from measured ones on average, but the six deeper than 0.1 eV were 0.4 off and the worst 1.7; those tests had no larger supercell and no relaxation in the hybrid."}, "notes": ["Only the nearest neighbours are listed, so longer bonds may be left out. An element's sites are numbered in the order in which the structure lists them.", "In our tests on nine oxides of Zn, Cd or main-group metals, DD-RSH-CAM's gap was always wider than the measured one, by 0.7 eV on average. So this gap may be too wide, and levels may lie nearer one edge or both than is given.", "The remaining notes are on the crystal's structure and ground state.", "A real form can lie above another if it is made at high pressure or temperature. DFT can also misrank two forms, as r²SCAN puts rutile above anatase, and hcp Co above bcc.", "The gap in r²SCAN is typically 20 to 30% too narrow, by our tests."], "values": {"host_band_gap_eV": 7.92}, "structure": {"cell": {"a": 7.301, "b": 7.543, "c": 8.135, "alpha": 103.48, "beta": 94.69, "gamma": 90.11}, "sites": [["Ca", "2i", 0.0305, 0.2536, 0.0124], ["Ca", "2i", 0.2586, 0.9268, 0.7078], ["Ca", "2i", 0.2613, 0.426, 0.7084], ["Ge", "2i", 0.2221, 0.5558, 0.3223], ["Ge", "2i", 0.2251, 0.1063, 0.3184], ["Ge", "2i", 0.4466, 0.7738, 0.0945], ["O", "2i", 0.026, 0.5735, 0.192], ["O", "2i", 0.0278, 0.0239, 0.1883], ["O", "2i", 0.2252, 0.6373, 0.538], ["O", "2i", 0.2304, 0.1267, 0.5321], ["O", "2i", 0.2594, 0.3197, 0.2707], ["O", "2i", 0.2892, 0.7257, 0.9194], ["O", "2i", 0.3165, 0.2292, 0.904], ["O", "2i", 0.4186, 0.6296, 0.2387], ["O", "2i", 0.421, 0.9969, 0.2261]], "relaxed_in": "r²SCAN", "starting_structure": "a measured one from the Crystallography Open Database"}, "ground_state": {"method": "r²SCAN", "program": "our DFT code", "energy_above_hull_meV_per_atom": 12, "magnetic_order": "none"}, "notes_on_the_results": {"notes": ["Charges from +1 to −1 were calculated, in a supercell of 60 atoms whose images lie 9.7 Å apart. There, at one mean-value k-point, away from Γ, VASP relaxed 49 defect structures with PBEsol, and then, with r²SCAN, the best at each charge that the defect held. A relaxation stops, often at its first step in the second functional, once it is predicted to gain under 4 meV more in the first or 8 meV in the second, and that gain is counted. One that runs out of steps may have up to 50 meV left. The size correction (after Kumagai and Oba) uses a static permittivity of 7.3 to 8.2 by axis. Each of three sites of Ge had its own search through the charges. The numbers here are for the site Ge2, on which the defect costs least in r²SCAN, to within 0.05 eV, at a charge of 0.", "VASP then relaxed the perfect cell and three of the defect's structures in DD-RSH-CAM, on the same lattice. The perfect cell's atoms moved by up to 0.06 Å, which gained 0.96 eV, and the defect's structures were given the same moves beforehand. The valence-band top is the perfect cell's highest level, moved by r²SCAN's step from its k-point to the true top. The gap of 7.92 eV is DD-RSH-CAM's by our DFT code on r²SCAN's structure, plus the 0.25 eV by which relaxing widened it at the cell's k-point. DD-RSH-CAM's share of exact exchange falls from 100% at short range to 34% at long range, which is the inverse of the crystal's electronic permittivity, and is half way between at 0.4 Å.", "With r²SCAN, VASP also relaxed the states that are stable or nearly so in a larger supercell, of 150 atoms whose images lie 12.3 Å apart, and corrected them likewise. That changed their energies by +0.01 eV at +1, +0.04 eV at 0 and +0.13 eV at −1. DD-RSH-CAM wasn't run in that cell, and its energies at those charges are given the same changes.", "As the Fermi level rises through the gap, the defect's charge goes from +1 to 0, then −1. (+1/0) lies 5.08 eV above the valence-band top and 2.84 eV below the conduction-band bottom. (0/−1) lies 5.47 eV above the valence-band top and 2.45 eV below the conduction-band bottom.", "Counting from the valence-band top, the study from r²SCAN's energies, in HSE06's gap of 5.4 eV, has (+1/0) at 3.05 eV; (0/−1) at 3.37 eV. That puts (+1/0) 2.38 eV and (0/−1) 2.05 eV below HSE06's conduction-band bottom.", "At a charge of +1, it has 4 O at 1.79 to 1.85 Å, where Ge had 4 O at 1.68 to 1.75 Å, and one O atom has moved 0.7 Å off its site. At a charge of 0, with one unpaired electron and 91% of the atoms' spin on one Sb and three O, it has 4 O at 1.86 to 1.96 Å, where Ge had 4 O at 1.68 to 1.75 Å, and lies 0.3 Å off the site. At a charge of −1, it has 3 O at 1.87 to 1.93 Å, where Ge had 4 O at 1.68 to 1.75 Å (of which 1 O is now 2.72 Å away), and lies 0.4 Å off the site, and one O atom has moved 1.2 Å away from the defect's site.", "The defect's own relaxation in DD-RSH-CAM gained 0.09 eV at +1, 0.18 eV at 0 and 0.17 eV at −1.", "At a charge of 0 the defect can capture a hole from the valence-band top, which frees 5.08 eV. The atoms then move, by 5.4 amu^½ Å in mass-weighted distance, and give 1.96 eV to phonons, so the emission peaks at 3.12 eV. Of that relaxation, 0.45 eV is the correction for the cell's size, mostly for the ions' polarisation beyond it. The motion and its forces are only those within the cell. By the forces that set off that motion, the phonons' mean energy is 60 meV, and so the Huang–Rhys factor is 33. That makes the band 0.80 eV wide at half its height in the cold, and 0.89 eV at 300 K. The two states' parabolas cross 1.2 eV up, which is the classical barrier to capture without light. Any error in DD-RSH-CAM's gap passes into these energies. Stiff modes rule the phonons' mean energy, so the Huang–Rhys factor is a lower bound. This hybrid's light wasn't checked against measurement.", "The levels on the other sites are only for information, and are from r²SCAN's energies in the first supercell, counted from HSE06's valence-band top. On Ge3 it costs 0.03 eV more in mid-gap, and has (+1/0) at 3.07 eV; (0/−1) at 3.44 eV. On Ge1 it costs 0.17 eV more in mid-gap, and has (+1/0) at 2.88 eV; (0/−1) at 3.15 eV.", "The remaining notes are on the crystal's structure and ground state.", "The crystal lies 12 meV per atom above another structure of this formula, one from the Materials Project in space group I4_1/a."]}, "run_times": {"this_property": ["Our DFT code, r²SCAN DFPT permittivity and Born charges with their ground state (30 atoms, 24 k-points, further k-points of its own for the field's response): 44 s on 16 vCPUs (AMD EPYC).", "Our DFT code, RPA@r²SCAN dielectric matrix at one q-point with its ground state (30 atoms, 2 k-points, 1,811 empty bands, 150 eV screening cutoff): 73 s on 16 vCPUs (AMD EPYC).", "Our DFT code, DD-RSH-CAM single point (30 atoms, 18 k-points): 4.7 min on 16 vCPUs (AMD EPYC).", "Our DFT code, DD-RSH-CAM's screened stand-in single point with band energies (30 atoms, 18 k-points, bands at 6 k-points): 7.3 min on 16 vCPUs (Intel Xeon).", "Our DFT code, r²SCAN single point (30 atoms, 24 k-points): 8 s on 16 vCPUs (AMD EPYC).", "Our DFT code, HSE06 single point with band energies (30 atoms, 18 k-points, bands at 6 k-points): 3.8 min on 16 vCPUs (AMD EPYC).", "Our DFT code, r²SCAN single point with band energies (30 atoms, 48 k-points, bands at 4 k-points): 12 s on 16 vCPUs (AMD EPYC).", "Our DFT code, r²SCAN DFPT Γ-point phonons, permittivity and Born charges with their ground state (30 atoms, 24 k-points, further k-points of its own for the field's response): 2.0 min on 16 vCPUs (AMD EPYC).", "pydefect, finite-size charge corrections, 51 runs: 1 to 3 s each on 4 vCPUs (AMD EPYC), summing to 93 s.", "Its runs, timed or not, include those on the perfect crystal, and the semilocal search for the defect's structures."]}}